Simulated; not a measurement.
{"step": "MoO2N* → MoO2* + N*", "face": "β-Mo₂N(001)", "about": "Part of a network of reactions for the thermal atomic layer deposition of Mo2N on itself. The slab was cut from the crystal at rev-vdW-DF2's lattice (a = 4.244, c = 7.987 Å), and is 10.3 Å thick, with its lowest 67% of atoms held and Mo and N outermost. In rev-vdW-DF2 it had the lowest surface energy of 12 endings with the film's own formula, of 8 low-index faces that aren't polar, each in its smallest cell. In rev-vdW-DF2's tests of this slab with Cl, CO and an adatom, a finer k-mesh than the energies' moved an energy of adsorption by up to 0.03 eV (1.3%), a wider cell (where the site was the same) by 0.01 eV (0.4%), and more held layers by 0.01 eV (0.6%), where the percentages are of those energies' mean size. In rev-vdW-DF2 3.5% of the bulk crystal's phonon modes are imaginary, down to 125i cm⁻¹, so it may distort, though this slab didn't. By that functional's static energies this ending would take up more N wherever the film is stable, so a lone fragment here binds to a face that would probably be partly covered. Vibrations are taken on a rigid slab, so by the reduced mass the stretch of a bond to one of its N, other than H's, can be a quarter or more too low. The film is taken to be this form of the crystal, though it may grow in another, or be amorphous.", "method": "Plane-wave PAW DFT in our DFT code. rev-vdW-DF2 made the structures and vibrations, from starts that learned potentials proposed, and r²SCAN+rVV10, optB88-vdW and RPBE are single points on those structures. optB88-vdW is close kin to rev-vdW-DF2, so their agreement shows little, and RPBE has no dispersion, so it binds large fragments too weakly. A star marks what is adsorbed. Each fragment is alone in its cell on a clean face, where a film that grows is crowded and rough. Energies are electronic, with no zero-point energy unless they say so. The slab is Mo72N36, with its lowest 72 atoms held, in a cell of 1.08 nm² by 27.5 Å, with a dipole correction. Its k-mesh is 2×2 shifted for structures and 3×3 shifted for energies, which are extrapolated from a Gaussian smearing of 0.2 eV. Each energy had a search for lower electronic states. rev-vdW-DF2's also tested for a magnet, and the other methods have spin only where it found one. Wavenumbers are with the slab held still, so by the reduced mass the stretch of a bond to one of its atoms is too low, by up to about half where that atom is much the lighter. Reactants and products are each at their lowest found, and apart, from runs that aren't among those timed here. Atoms count as bonded within 1.22 times the sum of their covalent radii plus 0.1 Å, and hollows of different stacking aren't told apart.", "search": "The learned potential PET-MAD began 18 scans and 40 guesses with the bonds half made, and refined the lowest, which it also tried at 24 other places. Another learned potential climbed from 32 copies of the lowest tops. DFT tried 3 of the lowest paths, and a lower one may exist. Moves between sites and conformers are taken to be faster than the step. One calculator jumped between all these structures, which is the likely cause of any warning on its trajectory's energy.", "known_errors": ["Against 15 barriers of small molecules on Ru, Rh, Ir and NiAl, derived from measurements (three are those of functionals that match molecular beams, one of them RPBE), the mean absolute error was 0.41 eV (46% of the mean size) in rev-vdW-DF2, 0.50 (55%) in r²SCAN+rVV10, 0.35 (39%) in optB88-vdW and 0.16 (18%) in RPBE. On average rev-vdW-DF2 put the 7 from the gas 0.56 eV (77%) too low, the 5 splittings on the surface 0.29 eV (31%) too low and the 3 recombinations 0.28 eV (22%) too high. In rev-vdW-DF2, 29 differences between them of over 0.2 eV (0.87 on average) were 58% off, and 86% had the right sign. So rev-vdW-DF2 missed our pass mark (0.2 eV and 25%, with differences under 50% off and 85% right in sign). RPBE met it. Trends between faces are barely tested. No measured case had a halogen, a precursor or a large ligand, or was on Mo or a silicide.", "In all 26 whole reactions that were checked against tabulated enthalpies (of metal halides, carbonyls and RuO₄), all four methods put the way from the gaseous precursor to the film too far uphill, by a mean 1.6 to 1.9 eV a molecule (47% to 57% of the mean size). Their spread doesn't show this error, and how it's shared among the steps is unknown.", "A random 162 steps were searched again on PET-MAD alone, about three times as hard and from another seed. In rev-vdW-DF2 its top was over 0.1 eV lower (about 14% of a typical barrier) in 24, and that much higher in 11. Only 10 of the lower ones were converged saddles that lead to the products, and those were at most 0.5 eV lower.", "As a test of the program alone, VASP made r²SCAN+rVV10 single points on the same structures for 1099 steps of smaller fragments without spin. Its barriers differed from our DFT code's by a mean 0.004 eV (0.6% of their mean size), and by at most 0.03."], "outcome": "The top is a saddle that was converged on DFT's forces, with a negative curvature along its mode. DFT relaxations from its two sides gave the structures before and after it. Those could stop at 0.05 eV/Å, so either may be a shelf and no true minimum.", "top_above_the_reactants_eV": {"rev-vdW-DF2": 0.87, "r²SCAN+rVV10": 0.9, "optB88-vdW": 0.82, "RPBE": 0.94, "range": "0.12 eV, 14% of their mean size (0.08 eV without RPBE)"}, "reaction_energy_eV": {"rev-vdW-DF2": -0.5, "r²SCAN+rVV10": -0.39, "optB88-vdW": -0.45, "RPBE": -0.4, "range": "0.11 eV, 25% of their mean size (0.11 eV without RPBE)", "signs": "agree"}, "rates": {"about": "By transition-state theory, at kT/h over the highest in free energy of the top and the two sides, with no tunnelling, diffusion or count of equivalent paths. Where two fragments meet, a constant is per site, and is to be multiplied by both coverages. The adsorbate's atoms vibrate harmonically on a rigid slab, with imaginary modes and those under 50 cm⁻¹ raised to that, which understates the entropy of what is loosely bound.", "°C": [200, 300, 400], "forward": {"rev-vdW-DF2_zero_point_change_to_the_top_eV": -0.04, "rev-vdW-DF2_prefactor_over_the_top_at_300_°C_per_s": "7.3e+12", "log10_rate_constant_per_s": {"rev-vdW-DF2": [4.0, 5.6, 6.7], "r²SCAN+rVV10": [3.6, 5.3, 6.4], "optB88-vdW": [4.4, 6.0, 7.0], "RPBE": [3.2, 5.0, 6.2], "range": [1.2, 1.0, 0.8], "range_without_RPBE": [0.8, 0.7, 0.6]}}, "backward": {"rev-vdW-DF2_zero_point_change_to_the_top_eV": -0.01, "rev-vdW-DF2_prefactor_over_the_top_at_300_°C_per_s": "6.5e+12", "log10_rate_constant_per_s": {"rev-vdW-DF2": [-1.7, 0.9, 2.7], "r²SCAN+rVV10": [-0.9, 1.5, 3.2], "optB88-vdW": [-0.6, 1.7, 3.4], "RPBE": [-1.3, 1.2, 2.9], "range": [1.1, 0.8, 0.7], "range_without_RPBE": [1.1, 0.8, 0.7]}}}, "in_rev-vdW-DF2": {"apart": {"MoO2N*": "Mo to 4 Mo; N to 2 Mo; O to 1 Mo (×2)", "MoO2*": "Mo to 4 Mo; O to 1 Mo (×2)", "N*": "N to 4 Mo"}, "along_the_path": {"before": {"eV_against_the_top_on_the_structures_mesh": -0.1, "parting_Mo1–N2_Å": 2.17, "bonded": "Mo to 3 Mo; N to 3 Mo; O to 1 Mo (×2)"}, "top": {"eV_against_the_top_on_the_structures_mesh": 0.0, "parting_Mo1–N2_Å": 2.71, "bonded": "Mo to 3 Mo; N to 3 Mo; O to 1 Mo (×2)"}, "after": {"eV_against_the_top_on_the_structures_mesh": -1.14, "parting_Mo1–N2_Å": 4.07, "bonded": "Mo to 4 Mo; N to 5 Mo; O to 1 Mo (×2)"}}, "at_the_top": {"bonds_to_the_slab_Å": {"Mo1–Mo(s)": [2.38, 2.94, 2.95], "N2–Mo(s)": [1.99, 2.22, 2.23], "O3–Mo(s)": [2.06], "O4–Mo(s)": [2.06]}, "own_bonds_Å": {"Mo1–O3": 1.83, "Mo1–O4": 1.83}, "bader_charge_e": -1.84, "bader_charges_e": {"Mo1": 1.37, "N2": -1.21, "O3": -1.0, "O4": -1.0}, "work_function_eV": {"clean": 4.15, "with_it": 4.37}, "d_band_centre_of_the_bonded_atoms_when_clean_eV": -0.33, "largest_move_of_a_slab_atom_Å": 0.27, "wavenumbers_cm-1": "77i 103 160 198 212 241 330 382 410 516 679 689", "structure_Å": "Mo1 0.00 0.00 1.68; N2 -1.82 -1.82 0.81; O3 -0.53 1.75 1.83; O4 1.75 -0.52 1.83; Mo(s) -0.74 -0.74 -0.46; Mo(s) -0.60 2.21 -0.17; Mo(s) 2.22 -0.60 -0.17; Mo(s) -3.57 -0.92 -0.22; Mo(s) -0.93 -3.57 -0.22"}}, "run_times": ["a search for a fragment's poses with the learned potential PET-MAD (112 atoms): 1,102 s on 16 vCPUs (AMD EPYC).", "a search for a step's saddles with the learned potential PET-MAD (112 atoms): 4,356 s on 16 vCPUs (Intel Xeon).", "rev-vdW-DF2 search for a saddle and its ends in our DFT code, with the learned potential PET-MAD choosing the steps, 2 runs (112 atoms): 1,373 to 2,891 s each on 16 vCPUs (Intel Xeon).", "rev-vdW-DF2 relaxation of a slab in our DFT code (108 atoms): 56 s on 16 vCPUs (AMD EPYC).", "rev-vdW-DF2 single point on a slab in our DFT code, with a search for lower electronic states, 3 runs (108 to 112 atoms): 31 to 1,487 s each on 16 vCPUs (AMD EPYC, Intel Xeon).", "r²SCAN+rVV10 single point on a slab in our DFT code, with a search for lower electronic states, 2 runs (108 to 112 atoms): 227 to 636 s each on 16 vCPUs (AMD EPYC, Intel Xeon).", "optB88-vdW single point on a slab in our DFT code, with a search for lower electronic states, 2 runs (108 to 112 atoms): 95 to 215 s each on 16 vCPUs (Intel Xeon).", "RPBE single point on a slab in our DFT code, with a search for lower electronic states, 2 runs (108 to 112 atoms): 67 to 122 s each on 16 vCPUs (AMD EPYC, Intel Xeon).", "searches for saddles and their ends with a learned potential, and not DFT (112 atoms): 19 s on one shared H100.", "rev-vdW-DF2 force constants of an adsorbate by finite differences in our DFT code (112 atoms): 461 s on 16 vCPUs (AMD EPYC)."]}